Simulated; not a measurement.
{"formula": "SrAgAs", "space_group": "P6_3/mmc", "property": "relaxed structure and formation energy", "method": {"name": "r²SCAN", "program": "dft", "known_error": "On compounds other than oxides and halides in our tests, it missed measured formation enthalpies by 0.06 eV per atom and volumes by 1.6% on average. Its competing phases and elements may have used any of our builds. Put on one zero, their energies agreed within 0.13 meV per atom in nine of ten, but about one magnetic run in fifty ended in another state."}, "notes": ["A learned potential took the relaxation's first steps, and DFT finished it. No distortion of lower symmetry was looked for, except any that an order of spins or orbitals brings, so the crystal may be unstable against one.", "The hull is built from a list of measured and predicted phases of these elements, in the same method. Most of those were relaxed by a learned potential and then loosely by DFT, which in a few left the potential's cell as it was.", "In our tests the cohesive energies of 22 transition metals missed by 0.4 eV per atom on average, and a compound carries its elements' errors in proportion.", "The formation energy is relative to fcc Sr (ferromagnetic in r²SCAN, unlike the real metal; the moments lower that metal by about 8 meV per Sr atom), fcc Ag and black As (not its usual form)."], "caution": "Some of these results are doubtful; see the notes after them.", "values": {"formation_energy_eV_per_atom": -0.923, "energy_above_hull_meV_per_atom": 0, "cohesive_energy_eV_per_atom": 3.43, "band_gap_eV": 0.1, "gap_is_direct": true, "least_direct_gap_eV": 0.1, "density_g_per_cm3": 6.01, "volume_Å3_per_atom": 24.9, "magnetic_order": "none", "dimensions_of_bonding": 3, "is_polar": false, "nearest_neighbours_Å": {"Ag–As": 2.62, "Sr–Ag": 3.35}, "neighbours": {"Sr": "6 Ag at 3.35 Å and 6 As at 3.35 Å [SrAs₆ octahedron, angles 85 to 95°]", "Ag": "3 As at 2.62 Å and 6 Sr at 3.35 Å [AgAs₃ trigonal plane]", "As": "3 Ag at 2.62 Å and 6 Sr at 3.35 Å"}, "lowest_mixture_of_other_formulas": [{"formula": "SrAs", "space_group": "P-62m", "share_of_atoms": 0.667, "formation_energy_eV_per_atom": -1.291, "structure_is_from": "the Materials Project"}, {"formula": "Ag", "share_of_atoms": 0.333}], "energy_above_that_mixture_meV_per_atom": -62}, "measured": ["Measured at an unlisted temperature: a = 4.529 Å and c = 8.291 Å (Zeitschrift für Naturforschung B 33, 983, 1978; COD 7209311). The relaxed volume is 1.5% larger.", "Measured: volume 24.55 Å³/atom (diffraction)."], "structure": {"cell": {"a": 4.537, "c": 8.382}, "sites": [["Sr", "2a", 0, 0, 0], ["Ag", "2c", "1/3", "2/3", 0.25], ["As", "2d", "1/3", "2/3", 0.75]], "relaxed_in": "r²SCAN", "before_relaxation": {"source": "a calculated one from the Open Quantum Materials Database", "space_group": "P6_3mc", "cell": {"a": 4.564, "c": 8.178}, "sites": [["Sr", "2a", 0, 0, 0], ["Ag", "2b", "1/3", "2/3", 0.2446], ["As", "2b", "1/3", "2/3", 0.7606]]}}, "notes_on_the_results": {"notes": ["With a gap as narrow as this crystal's, r²SCAN can put the wrong valley lowest, as it does in Ge.", "The crystal's relaxation began in space group P6_3mc with 6 atoms in the primitive cell, and ended within 0.03 Å of the higher symmetry of space group P6_3/mmc.", "Through its 6 As, Sr shares faces with 2 Sr, edges with 6 Sr and 6 Ag, and corners with 12 Sr (Sr–As–Sr 134°) and 6 Ag. Through its 3 As, Ag shares edges with 6 Sr, and corners with 6 Sr and 6 Ag (Ag–As–Ag 120°).", "Learned potentials relaxed some other structures of this formula and put them higher, and DFT didn't calculate them, so one may still be lower. The nearest is in space group P-62m, and is estimated to lie about 55 meV per atom higher.", "The relaxed crystal is itself among the listed phases, one from the Materials Project, and the Materials Project or the COD lists a sample in its space group.", "No moments survive from a start with parallel spins.", "The band gap is direct, at Γ.", "In r²SCAN, a gap as narrow as this crystal's is often half the real one, or less."]}, "run_times": {"relaxation_and_ground_state": ["The learned potential PET-MAD, first guess at the structure, which DFT may not use (6 atoms): 20 s on 4 vCPUs (AMD EPYC).", "r²SCAN single point, 4 runs (6 atoms): from 5 s (108 k-points, light settings) to 10 s (384 k-points) on 4 vCPUs (AMD EPYC), summing to 28 s.", "r²SCAN relaxation, 2 runs (6 atoms): 11 s (320 k-points, 4 steps) and 20 s (196 k-points, 6 steps) on 4 vCPUs (AMD EPYC).", "r²SCAN single point with band energies, 3 runs (6 atoms, 196 k-points): from 6 s (bands at 3 k-points) to 11 s (bands at 90 k-points) on 4 vCPUs (AMD EPYC), summing to 25 s.", "Together these used 6.9 vCPU-minutes."]}}